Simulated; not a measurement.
{"formula": "Y2Ru5ZnB2", "space_group": "P4/mbm", "property": "optical response and colour of a metal", "method": {"name": "r²SCAN", "program": "dft", "known_error": "In our tests on 21 metals, its reflectance near 633 nm missed the measured one by 4 percentage points in the median, but by 19 to 28 in copper, TiN and AuAl₂, and in an earlier test by 38 in VN."}, "notes": ["The spectrum is that of independent particles, without local fields or spin–orbit coupling. The free electrons' damping isn't calculated, but taken as 0.1 eV. The transitions between bands are smeared by 0.1 eV, and their lifetimes, which would smooth peaks and dips, are left out.", "A reflectance is a flat surface's at normal incidence, and the colour is that of its mirror reflection in daylight. They and ε are means over polarisations. The film is free-standing and has that mean ε, and the sunlight is AM1.5G. The sphere is far smaller than the wavelength, and a value for a range is a mean over photon energy. The dip is the lowest clear local minimum from 390 to 750 nm, and its place is only rough.", "The lowest plasmon is taken as the first energy at which ε₁ rises through zero with an ε₂ under 2, or under 5 if that zero is sharp. The strongest peak of energy loss can lie far higher. Over 8 eV ε₁ often grazes zero, so the plasmon can be many eV wide, and another zero could have counted. Its energy hasn't been tested against measurement."], "structure": {"cell": {"a": 9.498, "c": 3.106}, "sites": [["Y", "4g", 0.1752, 0.6752, 0], ["Ru", "2c", 0, 0.5, 0.5], ["Ru", "8j", 0.0703, 0.218, 0.5], ["Zn", "2a", 0, 0, 0], ["B", "4g", 0.3757, 0.8757, 0]], "relaxed_in": "r²SCAN", "starting_structure": "a calculated one from the Alexandria database"}, "values": {"unscreened_plasma_energy_of_free_electrons_eV": 3.72, "least_unscreened_plasma_energy_over_polarisations_eV": 2.54, "polarisation_of_plasmon_and_onset": "along c", "lowest_plasmon_eV": 13.46, "interband_onset_eV": null, "reflectance_percent": {"450 nm": 41, "550 nm": 48, "633 nm": 58, "650 nm": 59}, "permittivity_at_633_nm": {"ε1": -5.3, "ε2": 17}, "dip_in_reflectance": {"wavelength_nm": 440, "reflectance_percent": 41}, "interband_ε2": {"0.5 eV": 78, "0.75 eV": 47, "1 eV": 49, "1.25 eV": 34, "1.5 eV": 24, "2 eV": 16, "3 eV": 13, "5 eV": 10}, "plasmonic_quality_−ε1/ε2_at_633_nm": 0.31, "colour_CIELAB": {"L*": 76, "a*": 6, "b*": 9, "C*": 10}, "sunlight_absorbed_by_an_opaque_piece_percent": 40, "daylight_through_a_10_nm_film_percent": 32, "width_of_hyperbolic_range_eV": 0.0, "absorption_of_a_small_sphere_in_water_um2_per_um3": {"400 to 700 nm": 17, "700 to 1350 nm": 5.0}, "mean_interband_ε2_from_800_to_2500_nm": 43}, "ground_state": {"method": "r²SCAN", "program": "dft", "energy_above_hull_meV_per_atom": 53, "magnetic_order": "none"}, "notes_on_the_results": {"notes": ["The free electrons' plasma energy is 3.72 eV (2.5 across c and 5.4 along c). The plasmon is given for light polarised along c, where the crystal conducts best. That polarisation's ε₁ first rises through zero at 2.11 eV, but with an ε₂ of 16 that is too damped to count as a plasmon. The lowest zero that is sharp, or has little loss, is the plasmon at 13.46 eV.", "Up to 8 eV, the mean ε₂ of the transitions between bands has a local peak of 15 at 3.4 eV. For light polarised along c, the ε₂ of the transitions between bands is already over 1 at 0.3 eV, the lowest energy that is looked at, so no onset is given. A clear window, in which it stays under 1 just above the plasmon, is looked for only where the plasmon lies under 5 eV.", "At 633 nm, depending on the polarisation, it reflects 61% across c and 53% along c, a contrast of 8 points.", "The absorption of a small sphere of it in water has no strong, clear peak between 0.5 and 5 eV, but rises to 50 μm² per μm³ by 5 eV. The sphere's plasmon needs ε₁ near −3.5 and a small ε₂.", "From 3.84 eV to 5.06 eV, ε₁ is negative for one polarisation and positive for another, and that is the widest of several such stretches. But to count as hyperbolic it has to be larger in size than ε₂ in both, and no such range is 0.05 eV wide. Within that stretch it comes nearest at 4.60 eV, where ε is 2.6 + 10i across c and −2.8 + 11i along c."]}, "run_times": {"this_property": ["r²SCAN single point with independent-particle optics (20 atoms, 224 k-points, 112-point k-mesh for the optics, 280 bands, k·p interpolation between the k-points): 6.6 min on 4 vCPUs (Intel Xeon)."]}}